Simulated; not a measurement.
{"formula": "AgAuS4", "space_group": "P2/c", "property": "elastic stiffness", "method": {"name": "r²SCAN, from the stresses under strains of about 1% with the atoms relaxed, at 0 K", "program": "dft", "known_error": "In our tests of r²SCAN on semiconductors and insulators without moments, the bulk modulus was typically 6% from the measured one (167 crystals), and the shear modulus 4%, mostly too high (57)."}, "notes": ["The constants are the independent ones, in Voigt's notation, with x along a and y in the plane of a and b.", "The first three moduli are a polycrystal's, as Hill's means of Reuss's and Voigt's bounds, and they give the sound speeds and the Debye temperature. The hydrostatic bulk modulus is a single crystal's, in the limit of zero pressure. The minimum conductivity is Cahill's estimate of what vibrations alone would carry in the same solid fully disordered, at high temperature, and isn't the crystal's.", "An elastically stable crystal can still have unstable vibrations.", "The values leave out spin–orbit coupling.", "The remaining notes are on the crystal's structure and ground state.", "r²SCAN puts Cu's and Ag's filled d levels too high, so such a compound's gap is typically 0.6 to 1.1 eV too narrow, and can close."], "values": {"bulk_modulus_GPa": 42.7, "shear_modulus_GPa": 19.0, "young_modulus_GPa": 49.7, "poisson_ratio": 0.31, "elastically_stable": true, "elastic_constants_GPa": {"C11": 84.9, "C12": 33.2, "C13": 38.4, "C22": 39.9, "C23": 31.2, "C33": 95.7, "C44": 14.3, "C55": 29.5, "C66": 22.1, "C15": -2.8, "C25": -4.1, "C35": 1.7, "C46": -4.5}, "density_g_per_cm3": 5.73, "hydrostatic_bulk_modulus_GPa": 38.0, "bulk_modulus_bounds_GPa": [38.0, 47.3], "shear_modulus_bounds_GPa": [17.0, 21.0], "universal_anisotropy_index": 1.4, "bulk_over_shear_modulus": 2.24, "young_moduli_along_x_y_z_GPa": [55.1, 23.1, 67.8], "linear_compressibilities_along_x_y_z_per_TPa": [2.37, 21.5, 2.43], "longitudinal_sound_speed_km_per_s": 3.45, "transverse_sound_speed_km_per_s": 1.82, "mean_sound_speed_km_per_s": 2.04, "debye_temperature_K": 220, "minimum_lattice_thermal_conductivity_W_per_m_K": 0.52}, "structure": {"cell": {"a": 8.051, "b": 4.242, "c": 8.661, "beta": 121.95}, "sites": [["Ag", "2e", 0, 0.0151, 0.25], ["Au", "2b", 0.5, 0.5, 0], ["S", "4g", 0.2184, 0.4264, 0.2014], ["S", "4g", 0.2973, 0.1612, 0.0512]], "relaxed_in": "r²SCAN", "starting_structure": "a calculated one from the Open Quantum Materials Database"}, "ground_state": {"method": "r²SCAN", "program": "dft", "energy_above_hull_meV_per_atom": 14, "magnetic_order": "none"}, "run_times": {"this_property": ["r²SCAN relaxation in a fixed cell for the elastic constants, 9 runs (12 atoms, 200 k-points): from 12 s (2 steps) to 34 s (5 steps) on 16 vCPUs (AMD EPYC), summing to 3.4 min."]}}